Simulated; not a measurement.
{"conductor": "Ta (bcc)", "boundary": "Σ9 (114)[1-10] symmetric tilt boundary", "disorientation_deg": 38.9, "series": ["The resistance of grain boundaries in Ta (bcc): symmetric tilt about [1-10]", "The resistance of grain boundaries in Ta (bcc): the misorientation of the (114) twin, on other planes through [1-10]", "The resistance of the Σ9 (114)[1-10] symmetric tilt boundary in cubic conductors"], "method": "Landauer transmission at zero bias between two semi-infinite perfect crystals, from plane-wave PAW DFT in our DFT code, in r²SCAN, PBEsol, LAK (the meta-GGA of Lebeda, Aschebrock and Kümmel) and PBEsol+SOC (with spin–orbit coupling), all on one structure. The junction's potential comes from a slab of 188 atoms, with about 15 Å or more of each crystal, k-points that span 38 Å or more, a Gaussian smearing of 0.1 eV and no search for lower electronic states. Each crystal's potential comes from a bulk run of its own. The plane waves fade out smoothly around 330 eV in r²SCAN, 300 eV in PBEsol, 570 eV in LAK and 300 eV in PBEsol+SOC. The conductance per area, G, is averaged over the electrons' energies at 300 K, with the atoms at rest, and is summed over 204 inequivalent k-points in r²SCAN, which the program refined. With G₁ and G₂ the perfect crystals' ballistic conductances, the specific resistance is 1/G − (1/G₁ + 1/G₂)/2, a formula that takes the arriving electrons' directions to be randomised. 1 fΩ m² is 10⁻¹⁵ Ω m². In r²SCAN, PBEsol, LAK and PBEsol+SOC we left out the program's second self-consistent run, at 300 K and on refined k-points.", "structure_found_by": "The clean boundary is flat, ordered and at 0 K. 17,600 trials on interatomic potentials, ranked by the learned potential PET-MAD, proposed its forms. r²SCAN relaxed the best in a periodic bicrystal, whose boundaries are about 13 Å apart, and this is the lowest that ended soundly, or the simplest that ties with it. It was then set between two perfect crystals at r²SCAN's lattice, which were held at the offset of that bicrystal's grains, and r²SCAN relaxed the 19 Å between them again, in a slab with about 7 Å or more of each.", "tests": "On 15 ordered grain boundaries in 11 conductors, 25 Å of each crystal in the slab changed the resistance by at most 0.5%. Relaxing a region about 10 Å thicker around each of those boundaries changed its resistance by at most 2%. As a second code, SIESTA with TBtrans repeated 200 of our smaller ordered boundaries in PBEsol, on the same structures and by the same formula. Of those, 95 had a guest, and 183 were drawn at random. It gave no result on 2 more. Our DFT code's whole resistance differed from SIESTA's by a median 1.3%, and by at most 20%.", "lab_check": "This method missed its lab check. As a share of what measured polycrystals show for each boundary crossed, which is itself uncertain by up to twofold, the median resistance of clean coincidence boundaries was about 90% in Al, 20% in Cu and 20% in Ni. Against less certain measurements it was about 50% in Au and 80% in Mo. Aluminium's coherent twin resisted 9 times as much as in its one measurement, in each of two programs. Earlier studies by this method missed too, as real boundaries in bulk metals resisted more than the calculated ones.", "doubts": ["Some of these results are doubtful; see the notes after them."], "results": {"r²SCAN": {"specific_resistance_fOhm_m2": 1.25, "conductance_per_fOhm_m2": 0.5484, "perfect_crystal's_ballistic_conductance_per_fOhm_m2": 1.75, "percent_of_channels_reflected": 68.7, "program's_estimate_of_the_k_sum's_error_in_the_conductance_percent": 0.8}, "PBEsol": {"specific_resistance_fOhm_m2": 1.18, "conductance_per_fOhm_m2": 0.5775, "perfect_crystal's_ballistic_conductance_per_fOhm_m2": 1.8, "percent_of_channels_reflected": 68.0, "program's_estimate_of_the_k_sum's_error_in_the_conductance_percent": 0.7}, "LAK": {"specific_resistance_fOhm_m2": 1.37, "conductance_per_fOhm_m2": 0.509, "perfect_crystal's_ballistic_conductance_per_fOhm_m2": 1.67, "percent_of_channels_reflected": 69.5, "program's_estimate_of_the_k_sum's_error_in_the_conductance_percent": 0.7}, "PBEsol+SOC": {"specific_resistance_fOhm_m2": 1.19, "conductance_per_fOhm_m2": 0.5718, "perfect_crystal's_ballistic_conductance_per_fOhm_m2": 1.8, "percent_of_channels_reflected": 68.2, "program's_estimate_of_the_k_sum's_error_in_the_conductance_percent": 0.8}}, "range_across_methods_as_percent_of_their_mean": 15.1, "resistivity_that_one_such_boundary_across_a_line_every_10_nm_would_add_uOhm_cm": {"r²SCAN": 12.5, "PBEsol": 11.8, "LAK": 13.7, "PBEsol+SOC": 11.9}, "copper_calculated_likewise": {"boundary": "Σ5 (210)[001] symmetric tilt boundary", "specific_resistance_fOhm_m2": {"r²SCAN": 0.142, "PBEsol": 0.14, "LAK": 0.146}, "this_boundary's_over_that": {"r²SCAN": 8.8, "PBEsol": 8.4, "LAK": 9.4}}, "the_boundary": {"about": "In r²SCAN, for the clean boundary in the periodic bicrystal. A bond joins atoms within 3.99 Å. An atom is disturbed if its neighbours lie, as a root mean square, over a tenth of the shortest bond from their places in either grain. The grains are distorted even in their middles, so the bicrystal's two boundaries interact. ", "lattice_constants_A": [3.305, 3.305, 3.305], "energy_J_m2": 1.257, "excess_volume_A3_per_A2": 0.2, "repeat's_area_A2": 69.5, "the_boundary's_plane_is": "a mirror", "disturbed_atoms_per_nm2": 48.9, "net_bonds_missing_per_nm2": 10.1, "shortest_distances_A": {"bicrystal": {"Ta–Ta": 2.65}, "bulk": {"Ta–Ta": 2.86}}}, "its_electrons": {"method": "r²SCAN", "percent_reflected_at_0.15_eV_below_the_Fermi_level_at_it_and_0.15_eV_above": [69, 69, 69], "least_and_most_Bader_charge_e": {"between_the_crystals": {"Ta": [-0.39, 0.34]}, "in_the_lower_crystal": {"Ta": 0.0}}}, "structure": {"repeat_in_the_plane_A": [[7.0106, -4.9572, 0.0], [7.0106, 4.9572, 0.0]], "lower_crystal": {"fills_the_heights_below_A": 3.475, "vectors_A": [[-4.6737, 0.0, 0.0], [-2.3369, -4.9572, 0.0], [2.3369, 2.2032, 0.779]], "atoms_A": [["Ta", 2.337, 1.377, 6.202]]}, "atoms_between_A": [["Ta", 2.337, -0.276, 3.86], ["Ta", 7.01, -0.276, 3.859], ["Ta", 11.684, -0.276, 3.852], ["Ta", 4.674, 1.925, 4.636], ["Ta", 9.345, 1.928, 4.642], ["Ta", 7.013, -3.029, 4.641], ["Ta", 7.027, 4.126, 5.421], ["Ta", 4.674, -0.825, 5.426], ["Ta", 9.331, -0.831, 5.421], ["Ta", 2.348, 1.37, 6.197], ["Ta", 6.999, 1.37, 6.196], ["Ta", 11.684, 1.356, 6.198], ["Ta", 11.684, -1.411, 6.941], ["Ta", 2.347, -1.372, 6.99], ["Ta", 7.0, -1.372, 6.99], ["Ta", 9.301, 0.827, 7.775], ["Ta", 7.057, -4.13, 7.775], ["Ta", 4.674, 0.853, 7.836], ["Ta", 4.673, -1.97, 8.491], ["Ta", 9.343, -1.984, 8.543], ["Ta", 7.014, 2.973, 8.543], ["Ta", 11.684, 0.231, 9.084], ["Ta", 6.992, 0.271, 9.27], ["Ta", 2.355, 0.271, 9.27], ["Ta", 9.528, 2.549, 10.312], ["Ta", 6.829, -2.408, 10.311], ["Ta", 4.673, 2.691, 10.473], ["Ta", 9.216, -0.359, 10.753], ["Ta", 7.142, 4.599, 10.753], ["Ta", 4.673, -0.342, 10.793], ["Ta", 9.231, -3.231, 11.609], ["Ta", 7.126, 1.727, 11.609], ["Ta", 11.684, 0.827, 11.67], ["Ta", 9.37, 1.343, 13.183], ["Ta", 7.416, -0.856, 13.183], ["Ta", 6.987, -3.614, 13.183], ["Ta", 10.35, -1.272, 13.183], ["Ta", 4.673, -1.761, 13.183], ["Ta", 6.007, 3.685, 13.183], ["Ta", 4.673, 1.098, 13.183], ["Ta", 1.93, -0.856, 13.183], ["Ta", 11.684, 0.827, 14.695], ["Ta", 7.126, 1.727, 14.756], ["Ta", 9.231, -3.231, 14.756], ["Ta", 4.673, -0.342, 15.572], ["Ta", 7.142, 4.599, 15.612], ["Ta", 9.216, -0.359, 15.612], ["Ta", 4.673, 2.691, 15.892], ["Ta", 6.829, -2.408, 16.054], ["Ta", 9.528, 2.549, 16.054], ["Ta", 2.355, 0.271, 17.095], ["Ta", 6.992, 0.271, 17.095], ["Ta", 11.684, 0.231, 17.281], ["Ta", 7.014, 2.973, 17.822], ["Ta", 9.343, -1.984, 17.822], ["Ta", 4.673, -1.97, 17.874], ["Ta", 4.674, 0.853, 18.529], ["Ta", 7.057, -4.13, 18.59], ["Ta", 9.301, 0.827, 18.59], ["Ta", 7.0, -1.372, 19.375], ["Ta", 2.347, -1.372, 19.375], ["Ta", 11.684, -1.411, 19.424], ["Ta", 2.348, 1.37, 20.169], ["Ta", 11.684, 1.356, 20.167], ["Ta", 6.999, 1.37, 20.169], ["Ta", 7.027, 4.126, 20.944], ["Ta", 9.331, -0.831, 20.944], ["Ta", 4.674, -0.825, 20.94], ["Ta", 4.674, 1.925, 21.729], ["Ta", 7.013, -3.029, 21.724], ["Ta", 9.345, 1.928, 21.724], ["Ta", 2.337, -0.276, 22.506], ["Ta", 11.684, -0.276, 22.513], ["Ta", 7.01, -0.276, 22.506]], "upper_crystal": {"fills_the_heights_above_A": 22.89, "vectors_A": [[4.6737, 0.0, 0.0], [2.3369, 4.9572, 0.0], [-2.3369, -2.2032, 0.779]], "atoms_A": [["Ta", 11.684, -1.377, 19.384]]}}, "notes_on_the_results": {"doubts": ["Its disturbed atoms lie in separate layers, or spread over more than 9 Å, so it may include a fault beside the named boundary, and its values are those of the whole.", "The bicrystal in which it was searched was distorted even in its grains' middles, so thicker grains may have another form."]}, "run_times": ["r²SCAN relaxation between two leads, in our DFT code (128 atoms): 531 s on 32 vCPUs (Intel Xeon).", "r²SCAN transmission in our DFT code (188 atoms): 175 s on one H100.", "PBEsol transmission in our DFT code (188 atoms): 181 s on one H100.", "LAK transmission in our DFT code (188 atoms): 238 s on one H100.", "PBEsol+SOC transmission in our DFT code (188 atoms): 1,225 s on one H100."]}